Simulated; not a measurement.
{"formula": "Ge8Se7S", "space_group": "P-1", "property": "core-level binding energy in X-ray photoemission", "of": {"line": "Se 3d5/2"}, "method": {"name": "HSE06 without the valence electrons' spin–orbit coupling, with a core electron taken out of one atom in a supercell of 64 atoms, and the valence electrons relaxed (ΔSCF)", "program": "dft", "known_error": "In our tests without moments, this calculation in HSE06 put 15 measured lines of elements past Ti too low by 0.4 to 2.8 eV, so only differences between one element's crystals should be set against measurements."}, "notes": ["The hole leaves the supercell charged. The DFT code adds 0.14 eV for its periodic images, with the electrons' permittivity of 12.0 to 13.1 that it gives in r²SCAN.", "Counted from the valence band's top, an energy tells as much of that top as of the atom's charge, and a spectrum that is counted from the Fermi level would lie higher.", "The sites of Se are numbered as the structure lists them, and a value without a site is the mean over its atoms.", "The energies are the calculation's own, with no measured line to set their scale. In the supercell, the DFT code's search for a lower state of the electrons was off. Satellites, vibrations and surfaces are left out."], "caution": "The crystal's structure or ground state is in some doubt; see the notes after the results.", "structure": {"cell": {"a": 8.805, "b": 8.805, "c": 11.539, "alpha": 73.81, "beta": 73.65, "gamma": 62.17}, "sites": [["Ge", "2i", 0.088, 0.2162, 0.1227], ["Ge", "2i", 0.0898, 0.4721, 0.6256], ["Ge", "2i", 0.1533, 0.0244, 0.8768], ["Ge", "2i", 0.1587, 0.7781, 0.3762], ["Ge", "2i", 0.3332, 0.7267, 0.6297], ["Ge", "2i", 0.3495, 0.4641, 0.1214], ["Ge", "2i", 0.4004, 0.2845, 0.8785], ["Ge", "2i", 0.409, 0.0274, 0.3754], ["Se", "2i", 0.0305, 0.5211, 0.1459], ["Se", "2i", 0.1023, 0.0964, 0.3512], ["Se", "2i", 0.1471, 0.1537, 0.6481], ["Se", "2i", 0.2808, 0.7701, 0.1469], ["Se", "2i", 0.358, 0.3437, 0.3496], ["Se", "2i", 0.3936, 0.4076, 0.6505], ["Se", "2i", 0.4698, 0.9778, 0.8529], ["S", "2i", 0.2156, 0.7361, 0.8467]], "relaxed_in": "r²SCAN+rVV10", "starting_structure": "an ordered model of a disordered alloy, made by putting other elements into a structure from the Materials Project or the Crystallography Open Database and relaxing it with the learned potential PET-OMat"}, "values": {"binding_energy_from_the_valence_band_top_eV": 53.07, "binding_energy_from_the_valence_band_top_by_site_eV": {"Se1": 53.09, "Se2": 53.07, "Se3": 53.07, "Se4": 53.05, "Se5": 53.08, "Se6": 53.07, "Se7": 53.08}, "counted_from": "the valence band's top"}, "ground_state": {"method": "r²SCAN+rVV10", "program": "dft", "energy_above_hull_meV_per_atom": 30, "magnetic_order": "none"}, "notes_on_the_results": {"notes": ["The same calculation in plain r²SCAN gives a mean of 54.24 eV. Part of that difference is the core's own, and alike in all of the element's crystals.", "The remaining notes are on the crystal's structure and ground state.", "At its size, the gap in r²SCAN+rVV10 is typically 20 to 40% too narrow, by our tests, and can be under half the real one."]}, "run_times": {"this_property": ["HSE06 single point (32 atoms, 16 k-points): 99 s on 16 vCPUs (AMD EPYC).", "r²SCAN DFPT permittivity and Born charges with their ground state (32 atoms, 48 k-points, 100-point k-mesh for the density and further k-points of its own for the field's response): 10 min on 32 vCPUs (AMD EPYC).", "pydefect, image-charge correction: 2 s on 4 vCPUs (Intel Xeon).", "HSE06 ΔSCF core-level binding energy from a ground state and a spin-polarised core-hole run, 7 runs (64 atoms, 8 k-points): 1.9 to 2.6 h each on 32 vCPUs (Intel Xeon), summing to 16 h.", "r²SCAN+rVV10 single point (32 atoms, 16 k-points): 13 s on 16 vCPUs (AMD EPYC).", "r²SCAN single point (32 atoms, 16 k-points): 14 s on 16 vCPUs (AMD EPYC).", "r²SCAN ΔSCF core-level binding energy from a ground state and a spin-polarised core-hole run, 7 runs (64 atoms, 8 k-points): 4.5 to 6.4 min each on 16 vCPUs (AMD EPYC), summing to 36 min.", "Together these used 517 vCPU-hours."]}}